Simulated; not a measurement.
{"formula": "Al2TiO5", "space_group": "Cmc2_1", "property": "lattice thermal conductivity", "of": {"temperature_K": 600}, "method": {"name": "the phonons' Boltzmann equation with three-phonon, four-phonon and isotope scattering, and wave-like tunnelling between branches, on forces from r²SCAN", "program": "The DFT code, phono3py 4.13 and FourPhonon 1.3, with our own scripts for the force constants", "known_error": "In our tests near 300 K, some in PBEsol, crystals that were too anharmonic for this method or had imaginary modes came out at 0.3 to 4 times the measured value."}, "notes": ["The crystal is taken as perfectly ordered, and any mixing of its elements on one kind of site, as in a solid solution, would usually lower the conductivity, and greatly if their masses differ widely.", "An element's sites are numbered in the order in which the structure lists them.", "Wavevectors q are in the reciprocal axes of the conventional cell.", "The remaining notes are on the crystal's structure and ground state.", "In a wide-gap oxide of Ti, V, Nb, Ta, Mo or W, the gap in r²SCAN is typically 0 to 15% below the measured edge of absorption, by our tests."], "caution": "Some of these results are doubtful; see the notes after them.", "values": {"conductivity_W_per_m_K": null}, "structure": {"cell": {"a": 3.624, "b": 9.445, "c": 9.525}, "sites": [["Al", "4a", 0, 0.1422, 0], ["Al", "4a", 0, 0.1901, 0.3234], ["Ti", "4a", 0, 0.1263, 0.6311], ["O", "4a", 0, 0.0438, 0.449], ["O", "4a", 0, 0.0595, 0.1808], ["O", "4a", 0, 0.2465, 0.8238], ["O", "4a", 0, 0.307, 0.4955], ["O", "4a", 0, 0.3181, 0.1502]], "relaxed_in": "r²SCAN", "starting_structure": "a calculated one from the Alexandria database"}, "ground_state": {"method": "r²SCAN", "program": "dft", "energy_above_hull_meV_per_atom": 34, "magnetic_order": "none"}, "notes_on_the_results": {"notes": ["The conductivity isn't settled, since at 600 K the calculated widths of its phonons are on average 11.2% of their frequencies, and we trust this perturbation theory only up to 8%. Without four-phonon scattering, whose calculated rates are unsure once they are so high, the mean width would be 7.4%. The fitted force constants give no imaginary phonon.", "The solution itself came to 3.83 W/(m K), as a mean over directions. That and the figures below may be far off, and count as no values. In our tests, crystals that were too anharmonic mostly came out at 0.4 to 0.9 times their measured conductivities, but CuI at 4 times. The force constants were fitted to the forces in 86 randomly displaced supercells, with Born charges found by perturbation theory with r²SCAN.", "By direction, the solution came to 3.55 W/(m K) along a, 3.80 along b and 4.15 along c.", "The heat capacity is 3.63 MJ/(m³ K). In displacements as large as classical thermal motion's, the cubic forces are 17% of the harmonic ones. The strongest bonds set that figure, which says little of a loosely held atom. Over all the modes, most of which carry little heat, the phonons' widths are on average 11.2% of their frequencies, and would be 7.4% without four-phonon scattering. Four-phonon collisions make 21% of the scattering of those that carry the heat.", "Half of the heat is carried by phonons below 70 cm⁻¹, and nine tenths below 400, in a spectrum that reaches 941. Half is carried by free paths of over 34 nm, in modes that hold 0.14% of the heat capacity. Half is carried by phonons that are faster than 4.6 km/s, and half by those that live longer than 6.7 ps. These medians follow whichever modes still carry the heat, so more scattering can raise them.", "By frequency, in steps of 100 cm⁻¹ from zero, the shares of the heat are 64, 15, 5, 5, 4 and 3%, with 3% above 600. By branch, counted from the lowest at each wavevector, the first 6 carry 39, 26, 8, 4, 1 and 0%, and the other 42 together 21%.", "These are the 8 modes with the largest shares of the heat on this mesh of 550 wavevectors, each with its number of equivalent wavevectors, its frequency, speed and lifetime, and their joint share: branch 1 at q = (0, 1/5, 0), ×2, 32 cm⁻¹, 4.5 km/s, 74 ps, 9.2%; branch 2 at q = (0, 0, 1/5), ×2, 42 cm⁻¹, 5.9 km/s, 39 ps, 8.7%; branch 1 at q = (0, 1/5, 1/5), ×4, 53 cm⁻¹, 5.4 km/s, 23 ps, 7.4%; branch 1 at q = (1/11, 0, 0), ×2, 37 cm⁻¹, 4.6 km/s, 44 ps, 7.4%; branch 2 at q = (0, 1/5, 1/5), ×4, 59 cm⁻¹, 5.8 km/s, 9.1 ps, 3.4%; branch 2 at q = (1/11, 0, 0), ×2, 50 cm⁻¹, 5.7 km/s, 12 ps, 2.9%; branch 1 at q = (0, 2/5, 1/5), ×4, 75 cm⁻¹, 4.7 km/s, 14 ps, 2.8%; branch 2 at q = (0, 1/5, 2/5), ×4, 88 cm⁻¹, 5.4 km/s, 8.2 ps, 2.2%. The modes nearest Γ also stand for the longer waves that the mesh misses, so their shares, and those of the lowest frequencies, depend on the mesh. The four-phonon rates are sampled at random, so the lifetime and share of a mode that is scattered mostly that way can be far off.", "It would be 33% higher without four-phonon scattering, the same with one isotope of each element, and the same by relaxation times, which treat every collision as resisting the flow. Tunnelling between modes gives 35% of it, or 1.4 W/(m K), which is left out of the shares of the heat above. Our own correction for the longest sound waves, which phono3py's mesh samples poorly, gives 12% of the conductivity. In grains of 100 nm, whose walls scatter every phonon, it is 2.96 W/(m K), or 77% as much. Of the heat in those grains, tunnelling aside, half is carried below 117 cm⁻¹ and nine tenths below 493, and the lowest three branches carry 60%. With the bulk crystal's tunnelling, the conductivity within such a grain is 2.95 W/(m K) along a, 2.83 along b and 3.08 along c. Tunnelling isn't calculated again for the mean values without four-phonon scattering, with one isotope of each element and in grains, but is held at 1.4 W/(m K).", "By the fitted force constants, the lowest optical mode at Γ is 127 cm⁻¹, with 68% of its kinetic energy on O (39% on O5 and 16% on O2) and 26% on Ti; and the lowest mode of the waves that double the cell, at q = (0, 0, 1/2), is 82 cm⁻¹, moving the atoms mostly along b, with 47% of its kinetic energy on O (14% on O5 and 10% on O2), 28% on Ti and 25% on Al (13% on Al2 and 12% on Al1).", "At 600 K its phonons are strongly damped. Heat then also shifts their frequencies, which is left out, and can change the value by a third or more.", "A separate calculation of its harmonic spectrum, by frozen waves, found no imaginary mode at its own wavevectors.", "The remaining notes are on the crystal's structure and ground state.", "Another structure of this formula, one from the Materials Project in space group Cmcm, lies 12 meV per atom below the crystal."]}, "run_times": {"this_property": ["Drawing of randomly displaced supercells: 2 s on 4 vCPUs (AMD EPYC).", "r²SCAN single point, 80 runs: from 6 s (80 atoms, 4 k-points) to 17 s (80 atoms, 8 k-points) on 16 vCPUs (AMD EPYC), summing to 14 min.", "r²SCAN single point, 10 runs: from 17 s (48 atoms, 2×2×2 k-mesh) to 22 s (64 atoms, 6 k-points) on 4 vCPUs (AMD EPYC), summing to 3.3 min.", "r²SCAN DFPT permittivity and Born charges with their ground state (16 atoms, 80 k-points, further k-points of its own for the field's response): 11 s on 16 vCPUs (AMD EPYC).", "phono3py and FourPhonon, phonon Boltzmann transport with three-phonon scattering and randomly sampled four-phonon processes, after a fit of force constants to given forces (16 atoms, 550 three-phonon q-points): 3.5 min on 16 vCPUs (Intel Xeon).", "Together these used 5.0 vCPU-hours."]}}